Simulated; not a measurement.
{"formula": "YAgPuS4", "space_group": "Imma", "property": "effective masses", "method": {"name": "r²SCAN+rVV10 without spin–orbit coupling or phonons, as the bare bands' conductivity masses, averaged over each edge's carriers at 300 K", "program": "The DFT code and BoltzTraP2 26.3.1", "known_error": "We have no test on magnets or on bands as narrow as its electrons', whose masses depend strongly on the functional, and whose real carriers often hop as small polarons."}, "notes": ["A carrier's mass is the harmonic mean over directions.", "The distance to the next band is the least at one k-point, among the states within 0.1 eV of the edge.", "The masses are averaged over magnetic domains.", "The moments are held in their order, which a real crystal may have lost at 300 K. Another order, even of nearly the same energy, can halve or double a heavy mass.", "In reality an actinide's 5f bands are much changed by spin–orbit coupling and by correlation, which are left out, so the figures for any edge that is made of them are only a rough guide.", "The remaining notes are on the crystal's structure and ground state.", "A partly filled 5f shell has several states in r²SCAN, and a calculation can end in one that is up to 0.1 eV per atom above the lowest, with another gap and another ranking of the magnetic orders.", "r²SCAN puts the filled 5f levels of plutonium too high and the empty ones too low, so the real gap may be much wider than r²SCAN's.", "r²SCAN+rVV10 can choose the wrong magnetic order, or give one to a crystal that really has none."], "caution": "Some of these results are doubtful; see the notes after them.", "values": {"electron_mass_mₑ": 20, "electron_masses_by_direction_mₑ": {"along c": 16, "along b": 18, "along a": 33}, "electron_density_of_states_mass_mₑ": 11, "effective_density_of_conduction_states_at_300_K_per_cm3": 9.2e+20, "distance_to_the_next_conduction_band_of_its_spin_eV": 0.0, "hole_mass_mₑ": 1.8, "hole_masses_by_direction_mₑ": {"along b": 0.81, "along c": 3.7, "along a": 7.5}, "hole_density_of_states_mass_mₑ": 2.3, "effective_density_of_valence_states_at_300_K_per_cm3": 8.8e+19, "distance_to_the_next_valence_band_of_its_spin_eV": 0.14}, "structure": {"cell": {"a": 7.784, "b": 8.076, "c": 11.14}, "sites": [["Ag", "4e", 0, 0.25, 0.6332], ["Y", "4c", 0.25, 0.25, 0.25], ["Pu", "4a", 0, 0, 0], ["S", "8h", 0, 0.0157, 0.2404], ["S", "8i", 0.2319, 0.25, 0.0054]], "relaxed_in": "r²SCAN+rVV10", "starting_structure": "a calculated one from the Alexandria database"}, "ground_state": {"method": "r²SCAN+rVV10", "program": "dft", "energy_above_hull_meV_per_atom": 50, "magnetic_order": "antiferromagnetic"}, "notes_on_the_results": {"notes": ["The gap of these bands, 0.55 eV, is well under HSE06's, 1.47, so their edges may be other states than the real ones, or have other shapes.", "The magnetic cell is twice as large as the crystal's primitive cell. That folds the bands, so the next band can be the same one, brought from another wavevector.", "The remaining notes are on the crystal's structure and ground state.", "The ground state's moments on plutonium are the spins alone, without the orbital moments that spin–orbit coupling brings. The real moments on plutonium, and their order, may be quite different, or they may vanish.", "The ground state's band edges weren't searched for again with spin–orbit coupling, so its gap with that may be too wide."]}, "run_times": {"this_property": ["r²SCAN+rVV10 single point with band energies, 7 runs (28 atoms, 64 k-points, spin-polarised): from 4.8 min (bands at 160 k-points) to 20 min (bands at 188 k-points) on 16 vCPUs, summing to 70 min.", "BoltzTraP2, band interpolation and Boltzmann transport (28 atoms, 22 bands, 426 irreducible k-points): 6 s on 4 vCPUs (AMD EPYC).", "Together these used 19 vCPU-hours."]}}